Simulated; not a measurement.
{"formula": "Ti3Cu3O", "space_group": "Fd-3m", "property": "dilute substitutional solute", "of": {"solute": "Co"}, "method": {"name": "r²SCAN supercell, relaxed in a fixed cell and corrected for its strain", "program": "dft", "known_error": "In pure non-magnetic metals, plain r²SCAN missed 22 measured heats of solution by 0.13 eV on average and up to 0.5, 32 changes of volume by 0.6 Å³ and up to 3.8, with transition metals' the worst, and 18 bindings with a vacancy by 0.07 eV and up to 0.2, and all three heats at saturation were 0.3 to 0.7 eV too high; no compound was checked; no magnet was checked in this functional."}, "notes": ["One atom of Co took the place of one of Cu or O or Ti in a ferromagnetic supercell of 112 atoms that repeats every 11.2 Å, and the atoms were relaxed in the fixed cell. Each of four unlike sites was calculated.", "An element's sites are numbered in the order in which the structure lists them.", "The remaining notes are on the crystal's structure and ground state.", "r²SCAN binds monovalent Cu in oxides too weakly against divalent Cu and the metal, by about 0.1 eV for each Cu atom in our test against measurement. So it makes Cu₂O unstable against CuO and Cu, though the real one is stable."], "caution": "Some of these results are doubtful; see the notes after them.", "structure": {"origin_choice": 2, "cell": {"a": 11.167}, "sites": [["Ti", "48f", 0.4389, 0.125, 0.125], ["Cu", "16c", 0, 0, 0], ["Cu", "32e", 0.2087, 0.2087, 0.2087], ["O", "16d", 0.5, 0.5, 0.5]], "relaxed_in": "r²SCAN", "starting_structure": "a measured one from the Crystallography Open Database"}, "values": {"replaces": "Cu", "site": ["Cu", "32e", 0.2087, 0.2087, 0.2087], "heat_of_solution_from_its_element_eV": -0.02, "chemical_potential_of_the_replaced_atom_for_that_heat_from_its_element_eV": -0.02, "heat_of_solution_at_saturation_eV": 0.41, "change_of_volume_Å3_per_solute_atom": -2.3, "solute_moment_μB": -1.0}, "ground_state": {"method": "r²SCAN", "program": "dft", "energy_above_hull_meV_per_atom": 5, "magnetic_order": "ferromagnetic"}, "notes_on_the_results": {"notes": ["Those differ slightly, which adds to the error of any difference between the runs, and can by itself fail a check.", "Its heat of solution on Cu2 is −0.02 eV, counted from ferromagnetic fcc Co (space group Fm-3m, lower in r²SCAN than its usual form). That is for the growth of the host that favours the solute most, with a chemical potential, counted from the element at 0 K, of −0.02 eV for Cu, in equilibrium with solid TiCu₄ from the Materials Project, solid TiO from the Materials Project and solid Ti₄Cu₂O from the Materials Project. The heat would be 0.15 eV on Cu1, 0.99 eV on O and 1.29 eV on Ti, in the growth that favours each. At saturation the heat on Cu2 is 0.41 eV, with chemical potentials, counted from the elements at 0 K, of −0.44 eV for Co and −0.02 eV for Cu, in equilibrium with solid TiCu₄ from the Materials Project, solid TiO from the Materials Project, solid Ti₄Cu₂O from the Materials Project and solid TiCo from the Materials Project. The higher the heat at saturation, the less dissolves. r²SCAN puts the magnetic metal Co too low in energy beside many of its compounds, so a heat that is counted from it may be some tenths of an eV too high, above all where the solute loses its moment.", "With the Co on Cu2, relaxing moves the nearest atoms: 6 Cu by 0.02 Å inwards; 6 Ti by 0.04 Å inwards. The Co ends 0.18 Å off the site, and as nearest neighbours has 6 Ti at 2.46 to 2.83 Å and 6 Cu at 2.47 to 2.78 Å. By the cell's stress and the host's bulk modulus, each atom of Co would shrink the crystal by 2.3 Å³, or 18% of a mean atom's volume. The Co has a moment of 0.99 μB, against the host's. It changes the crystal's net moment by −2.12 μB.", "On Cu1 the Co would change the volume by −1.7 Å³, has a moment of 1.57 μB against the host's, and has 6 Cu at 2.43 Å and 6 Ti at 2.81 Å. On O it would change the volume by +7.6 Å³, ends 0.96 Å off the site, has next to no moment, and has 3 Ti at 2.17 Å. On Ti it would change the volume by −3.5 Å³, has a moment of 1.88 μB against the host's, and has 2 O at 2.20 Å and 2 Cu at 2.63 Å.", "No site between the atoms was calculated. Each cell was relaxed again after the Co had been pushed 0.3 Å off its place, so that no symmetry could hold it. That lowered the cell's energy by 0.51 eV for the lone Co on O, and the results above are for that form. A lower form may still have been missed. Zero-point motion and the entropy of vibrations are left out.", "The real host may have no moments, and any that they induce on the solute would then be false too.", "The remaining notes are on the crystal's structure and ground state.", "DFT often gives a metal weak moments that the real one lacks, so this one's may not be real."]}, "run_times": {"this_property": ["Choice of a supercell, 2 runs: 1 s each on 16 vCPUs (AMD EPYC).", "r²SCAN single point (28 atoms, 432 k-points, spin-polarised): 24 s on 16 vCPUs (AMD EPYC).", "r²SCAN single point, 16 runs (spin-polarised): from 27 s (28 atoms, 432 k-points) to 15 min (112 atoms, 108 k-points) on 16 vCPUs (AMD EPYC), summing to 90 min.", "r²SCAN single point (112 atoms, 108 k-points, spin-polarised): 18 min on 32 vCPUs (Intel Xeon).", "r²SCAN relaxation in a fixed cell, 9 runs (112 atoms, 3×3×3 k-mesh, spin-polarised): from 2.0 min (4 steps) to 14 min (5 steps) on 16 vCPUs (AMD EPYC), summing to 48 min.", "r²SCAN relaxation in a fixed cell, 3 runs (112 atoms, 3×3×3 k-mesh, spin-polarised): from 13 min (6 steps) to 17 min (8 steps) on 32 vCPUs (AMD EPYC), summing to 42 min.", "r²SCAN relaxation in a fixed cell (112 atoms, 3×3×3 k-mesh, spin-polarised, 5 steps): 7.9 h on 16 vCPUs (AMD EPYC).", "Together these used 195 vCPU-hours.", "Its runs, timed or not, include those on the perfect crystal, but not any shared ones behind its elements' energies and its competing phases."]}}